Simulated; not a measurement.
{"formula": "La3Cu3Sb4", "space_group": "I-43d", "property": "point defect", "of": {"defect": "Zr on La's site"}, "method": {"name": "HSE06 supercell at one k-point, with the atoms held where r²SCAN left them after a search in PBEsol, and corrected for its size", "program": "VASP 6.6.1, with our DFT code for the band gap and the permittivities, and pydefect 0.10.1 for the correction"}, "notes": ["Charges from +1 to −1 were calculated, in a supercell of 60 atoms whose images lie 9.9 Å apart. There, at one mean-value k-point, away from Γ, VASP relaxed twelve defect structures with PBEsol, and then, with r²SCAN, the best at each charge that the defect held. A relaxation stops, often at its first step in the second functional, once it is predicted to gain under 4 meV more in the first or 8 meV in the second, and that gain is counted. One that runs out of steps may have up to 50 meV left. The size correction (after Kumagai and Oba) uses a static permittivity of 25, from our DFT code's perturbation theory with r²SCAN. That functional gives this crystal a direct gap of only 0.43 eV, so the permittivity is a rough one, from a coarse k-mesh that avoids the points of high symmetry.", "Only the nearest neighbours are listed, so longer bonds may be left out.", "A shallow level's depth isn't the hybrid's own, since the model takes its mass and permittivity from the study in r²SCAN."], "caution": "The crystal's structure or ground state is in some doubt; see the notes after the results.", "values": {"host_band_gap_eV": 0.54, "stable_charges": [1, 0], "transition_levels": [{"charges": "+1/0", "above_valence_band_eV": 0.54, "below_conduction_band_eV": 0.0, "kind": "shallow donor"}]}, "structure": {"cell": {"a": 9.888}, "sites": [["La", "12a", 0.375, 0, 0.25], ["Cu", "12b", 0.875, 0, 0.25], ["Sb", "16c", 0.0779, 0.0779, 0.0779]], "relaxed_in": "r²SCAN", "starting_structure": "a calculated one from the Materials Project"}, "ground_state": {"method": "r²SCAN", "program": "our DFT code", "energy_above_hull_meV_per_atom": 0, "magnetic_order": "none"}, "notes_on_the_results": {"notes": ["VASP then ran HSE06 on two of the defect's structures and on the perfect cell, with the atoms held. Those are the states that were stable in r²SCAN or might become so, with any other spin that lay lowest in PBEsol but that neither of the two could hold, and the hybrid hasn't tested any other charge. The valence-band top is the perfect cell's highest level, moved by r²SCAN's step from its k-point to the true top, and the gap of 0.5 eV is HSE06's by our DFT code. These values leave out spin–orbit coupling, which narrows the ground state's gap by 0.10 eV.", "As the Fermi level rises through the gap, the defect's charge goes from +1 to 0. (+1/0) is shallow: no deeper state of its electron was found, and a hydrogen-like model with a calculated band mass of 0.29 free-electron masses binds it by under 0.01 eV. No negative state was found to be stable in the gap.", "Counting from the valence-band top, the study from r²SCAN's energies, in the same gap, has (+1/0) shallow, under 0.01 eV from the conduction-band bottom by a hydrogen-like model.", "At a charge of +1, it has 4 Cu at 2.86 to 2.92 Å and 8 Sb at 3.28 to 3.46 Å, where La had 4 Cu at 3.03 Å and 8 Sb at 3.36 to 3.48 Å.", "Where Zr has a partly filled d or f shell, its levels are less sure, since its structures and spins come from semilocal functionals, and a hybrid too can misplace such a shell. Much of the conduction-band bottom lies on La, whose 4f levels r²SCAN misplaces, so the defect's levels are less sure than usual. At a charge of −1 the extra electrons spread widely from each of the search's usual starting structures that settled in PBEsol, whose conduction band lies too low. So four distorted starting structures were relaxed again at a k-point where that band lies 0.36 eV higher. None gave a settled structure with those electrons localised in the gap. A DX centre isn't ruled out.", "The remaining notes are on the crystal's structure and ground state.", "The ground state's band edges weren't searched for again with spin–orbit coupling, so its gap with that may be too wide.", "In r²SCAN, a gap as narrow as this crystal's is often half the real one, or less."], "on_the_method": {"known_error": "Twenty donors' levels were 0.13 eV from measured ones on average, but the eight deeper than 0.1 eV were 0.3 off and the worst 1.2."}}, "run_times": {"this_property": ["Our DFT code, r²SCAN single point (20 atoms, 3×3×3 k-mesh): 12 s on 4 vCPUs (Intel Xeon 6975P-C).", "Our DFT code, HSE06 single point with band energies (20 atoms, 32 k-points, bands at 1 k-point): 5.2 min on 16 vCPUs (Intel Xeon).", "Our DFT code, r²SCAN single point with band energies (20 atoms, 4×4×4 k-mesh, bands at 4 k-points): 39 s on 4 vCPUs (Intel Xeon).", "Our DFT code, r²SCAN DFPT permittivity and Born charges with their ground state (20 atoms, 3×3×3 k-mesh): 15 min on 16 vCPUs (Intel Xeon).", "Our DFT code, r²SCAN DFPT Γ-point phonons with their ground state (20 atoms, 3×3×3 k-mesh): 24 min on 16 vCPUs (AMD EPYC).", "pydefect, finite-size charge corrections, 13 runs: 2 to 3 s each on 4 vCPUs (AMD EPYC), summing to 33 s.", "Its runs, timed or not, include those on the perfect crystal, and the semilocal search for the defect's structures."]}}